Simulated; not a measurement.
{"formula": "KMnBr5", "space_group": "P-1", "property": "effective masses", "method": {"name": "r²SCAN+U+rVV10 without spin–orbit coupling or phonons, as the bare bands' conductivity masses, averaged over each edge's carriers at 300 K", "program": "The DFT code and BoltzTraP2 26.3.1", "known_error": "We have no test on magnets, whose masses depend strongly on the functional and the U."}, "notes": ["A carrier's mass is the harmonic mean over directions.", "The distance to the next band is the least at one k-point, among the states within 0.1 eV of the edge.", "A density-of-states mass is that of one band with both spins which would hold as many carriers.", "The moments are held in their order, which a real crystal may have lost at 300 K. Another order, even of nearly the same energy, can halve or double a heavy mass.", "These masses can depend strongly on the U, and with the same U two codes differed by a quarter in one of our tests. Real carriers in such a crystal may hop as small polarons, which are left out.", "Coordinates of k are in the reciprocal axes of the conventional cell.", "The remaining notes are on the crystal's structure and ground state.", "In our tests on five chlorides and bromides, the gap in r²SCAN with a U was up to 1.5 eV too narrow.", "r²SCAN+U+rVV10 can choose the wrong magnetic order, or give one to a crystal that really has none."], "caution": "Some of these results are doubtful; see the notes after them.", "structure": {"cell": {"a": 7.085, "b": 7.308, "c": 9.878, "alpha": 72.05, "beta": 72.97, "gamma": 63}, "sites": [["K", "2i", 0.3929, 0.4138, 0.3269], ["Mn", "1a", 0, 0, 0], ["Mn", "1b", 0, 0, 0.5], ["Br", "2i", 0.0751, 0.1025, 0.7319], ["Br", "2i", 0.0895, 0.6287, 0.6218], ["Br", "2i", 0.1921, 0.6289, 0.9896], ["Br", "2i", 0.3807, 0.9112, 0.3896], ["Br", "2i", 0.4342, 0.8753, 0]], "relaxed_in": "r²SCAN+U+rVV10 (U = 1.7 eV on Mn)", "starting_structure": "a calculated one from the Alexandria database"}, "values": {"electron_mass_mₑ": 2.0, "electron_masses_by_direction_mₑ": {"at 3° from c": 0.99, "at 5° from the normal to the ac plane": 2.4, "at 17° from a": 19}, "electron_density_of_states_mass_mₑ": 2.7, "effective_density_of_conduction_states_at_300_K_per_cm3": 1.1e+20, "conduction_bottom_at": "near k = (0.2, −0.13, 0.49)", "distance_to_the_next_conduction_band_of_its_spin_eV": 0.43, "distance_to_the_conduction_bottom_of_the_other_spin_eV": 0.76, "hole_mass_mₑ": 2.6, "hole_masses_by_direction_mₑ": {"along [1−10]": 1.1, "at 16° from [11−1]": 7.2, "at 10° from c": 23}, "hole_density_of_states_mass_mₑ": 4.8, "effective_density_of_valence_states_at_300_K_per_cm3": 2.7e+20, "valence_top_at": "zone-boundary point k = (0, 0, 0.5)", "distance_to_the_next_valence_band_of_its_spin_eV": 0.0, "distance_to_the_valence_top_of_the_other_spin_eV": 0.01}, "ground_state": {"method": "r²SCAN+U+rVV10", "program": "dft", "energy_above_hull_meV_per_atom": 75, "magnetic_order": "ferromagnetic"}, "notes_on_the_results": {"notes": ["The gap of these bands, 0.53 eV, is well under HSE06's, 1.28, so their edges may be other states than the real ones, or have other shapes.", "The real crystal may be a metal, without these band edges.", "The remaining notes are on the crystal's structure and ground state.", "The crystal's relaxation began in space group C2/c with 14 atoms in the primitive cell, and didn't keep that symmetry."]}, "run_times": {"this_property": ["r²SCAN+U+rVV10 single point with band energies, 6 runs (14 atoms, 108 k-points, spin-polarised): from 16 s (bands at 71 k-points) to 93 s (bands at 320 k-points) on 16 vCPUs, summing to 4.9 min.", "BoltzTraP2, band interpolation and Boltzmann transport (14 atoms, 12 bands, 599 irreducible k-points): 13 s on 4 vCPUs (AMD EPYC).", "Together these used 80 vCPU-minutes."]}}